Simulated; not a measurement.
{"formula": "C", "crystal": "diamond", "space_group": "Fd-3m", "property": "how much a point defect lowers the lattice thermal conductivity", "of": {"defect": "Br on C's site", "site": "8a (0.125, 0.125, 0.125)", "charge": 1, "unpaired_electrons": 0, "guest's_distance_from_that_site_in_r²SCAN_Å": 0.28, "masses_amu": {"Br": 79.9, "C": 12.0}, "1e20_per_cm3_as_percent_of_the_atoms": 0.056}, "series": ["Defects on C's site in diamond, at a charge of +1, as scatterers of heat", "Br on C's site in diamond, at each charge, as a scatterer of heat", "Br on C's site in different crystals, at a charge of +1, as a scatterer of heat"], "method": {"programs": "VASP 6.6.1 for the forces, phono3py 4.13 for three-phonon scattering and the Boltzmann equation, FourPhonon 1.3 for four-phonon scattering, and our own scripts for the sum over the three lowest branches, isotope scattering (by Tamura's formula), relaxations, force constants and T-matrix", "steps": ["The defect's spin and starting structure were taken from a separate search of ours in VASP, among several structures. By that search's energies in r²SCAN, set against HSE06's band edges, this is its stable charge for Fermi levels from 1.6 to 3.04 eV above the valence-band top, in a gap of 5.3 eV.", "It was relaxed in r²SCAN in supercells of 64 and 216 sites, and from r²SCAN's structure in HSE06 and in PBEsol in 64, each at that method's own lattice constants, in a uniform background charge. Since one k-point can distort a defect in the small supercell, r²SCAN relaxed it there with 4 symmetric ones, and the force that one alone then leaves was taken out of the other two methods' relaxations. Its distances and stretching constants are given for the large supercell in r²SCAN, and for the small one in the other two.", "In each of those, force constants were calculated for the guest and its first neighbours, and for any far-moved or spin-bearing atoms and their neighbours, by moves of ±0.02 Å, with symmetry used for equivalent atoms. In r²SCAN's small supercell that was done for the nearest 17 atoms, out to about the second neighbours, and every method takes the outer ones' part from there. HSE06 and PBEsol take the change from the small supercell to the large one from r²SCAN. Further out, to about 7 Å, the change in the force constants comes from the defect's strain and the pure crystal's third-order constants.", "Each phonon's rate of scattering is the T-matrix's, which holds to all orders for one defect in an endless crystal (after Mingo and others, 2010). It's averaged over the defect's orientations, multiplied by the concentration, and added to the phonon's other rates. A rate that is given for a frequency is a weighted mean over the phonons within about 12% of it, each scaled to it as the fourth power (or within about 20% and as the square, for the pure crystal's). So near a sharp resonance it can be far from the rate at that very frequency. Mass and bonds interfere, so their separate parts don't add up to the whole. A resonance here is a frequency at which one scattering channel's phase shift rises through an odd multiple of π/2, where that channel scatters as strongly as it can. It may be sharp or very broad, and is counted only if the shift goes on by at least 0.1π before it falls back. The shifts are found with the crystal's spectrum smoothed over about 0.2% of its highest frequency, so a resonance that needs a sharper feature of that spectrum, such as a flat band's edge, isn't counted. In 200 tests on coarser grids of frequencies and wavevectors, 96% gave the same result within 3%. In the others the lowest resonance moved by up to 60%, or was found on only one grid.", "The pure crystal was relaxed in each method, at 0 K and with no thermal expansion. HSE06's was relaxed in r²SCAN with the hybrid's change in the forces and stress added, as found in a supercell of 64 atoms.", "Its harmonic force constants come from moving each atom by ±0.02 Å, in r²SCAN in a supercell of 216 atoms. HSE06's and PBEsol's are those, plus the method's own difference from r²SCAN in 64 atoms. Each supercell has one k-point, away from Γ, and a cutoff of 420 eV.", "Its third- and fourth-order constants were fitted to the forces in small, randomly shaken supercells, in r²SCAN and in PBEsol. HSE06 has no fit of its own. It takes r²SCAN's, with the third order multiplied by 1.06, the ratio of the two methods' cubic forces in one shaken supercell.", "The conductivity is the lattice's alone, with three-phonon, four-phonon and natural isotope scattering, and is a mean over directions unless one is named. Relaxation times were summed over a mesh of 29,791 wavevectors, except in the three lowest branches, which our own script summed over 6,000 distinct ones that crowd towards Γ. There the three- and four-phonon rates are interpolated, with the three-phonon ones near Γ calculated on meshes two and four times as fine. For longer waves than were calculated, both are taken to fall as the square of the frequency. What the full solution of the Boltzmann equation adds to the relaxation times' result was taken from a mesh of 9,261 wavevectors, and the tunnelling between branches was added."], "known_error": "This method missed our pass mark against measurements at 300 K. For 11 impurities that give few free carriers, r²SCAN's added thermal resistivity is typically off by a factor of 1.6, either way, where the mark was 1.5. The worst three are off by 2.5 to 3, and the conductivity itself typically by 22%. Of 21 pairs of their samples that differ clearly, 15 are in the right order. A twelfth impurity gave no result. It's much worse for dopants that give free carriers. For five in Si, 3C-SiC and GaN, the measured added resistivity is typically four times r²SCAN's, and can be far more, probably because the carriers' own scattering is left out. So these values aren't those of a crystal with that many free carriers. The change in the force constants is cut off beyond the nearest atoms, in every method alike. Against r²SCAN's own forces for a frozen sound wave, on ten dopants, that put the bonds' part of the scattering off by about 10% in the middle of the acoustic band, and by a typical factor of 1.5 (2.7 at worst) at the lowest frequencies tested, either way. Against published calculations of 12 defects, r²SCAN's added resistivity is within 40% for nine. For three shallow dopants it's about two to four times smaller than theirs, which we haven't explained."}, "results": {"r²SCAN": {"mean_conductivity_at_300_K_without_free_carriers_W_per_m_K": {"pure": 2250, "1e17 per cm³": 2220, "1e18 per cm³": 2000, "1e19 per cm³": 1230, "1e20 per cm³": 394, "1e21 per cm³": 110}, "defects_per_cm3_that_lower_it_by": {"a tenth": 8.8e+17, "half": 1.3e+19}, "with_1e20_defects_per_cm3": {"fall_at_300_K_percent": 83, "added_thermal_resistivity_at_300_K_m_K_per_kW": 2.1, "conductivity_at_300_K_with_part_of_the_scattering_W_per_m_K": {"the change of mass alone": 555, "the change of the bonds alone": 510}, "other_conductivities_W_per_m_K": {"at 200 K": {"pure": 4770, "with_defects": 601}, "at 400 K": {"pure": 1540, "with_defects": 360}, "at 600 K": {"pure": 964, "with_defects": 335}, "with boundaries that limit free paths to 20 nm, at 300 K": {"pure": 77.9, "with_defects": 58.1}, "with boundaries that limit free paths to 100 nm, at 300 K": {"pure": 314, "with_defects": 137}, "with boundaries that limit free paths to 1000 nm, at 300 K": {"pure": 1220, "with_defects": 225}}, "below_which_half_of_the_heat_is_carried_by_relaxation_times_at_300_K": {"frequency_THz": {"pure": 14}, "free_path_nm": {"pure": 500}}, "mean_scattering_rates_of_phonons_at_300_K_per_ns": {"4 THz": {"by_the_defects": 4.5, "by_their_mass_alone": 2.0, "by_their_bonds_alone": 1.6, "in_the_pure_crystal": 4.3}, "6 THz": {"by_the_defects": 76, "by_their_mass_alone": 19, "by_their_bonds_alone": 10, "in_the_pure_crystal": 8.7}, "8 THz": {"by_the_defects": 840, "by_their_mass_alone": 220, "by_their_bonds_alone": 49, "in_the_pure_crystal": 13}, "12 THz": {"by_the_defects": 160, "by_their_mass_alone": 190, "by_their_bonds_alone": 260, "in_the_pure_crystal": 19}, "16 THz": {"by_the_defects": 160, "by_their_mass_alone": 71, "by_their_bonds_alone": 140, "in_the_pure_crystal": 21}, "24 THz": {"by_the_defects": 140, "by_their_mass_alone": 75, "by_their_bonds_alone": 120, "in_the_pure_crystal": 40}}}, "lowest_resonance": {"frequency_THz": 7.6}, "the_guest's_neighbours": [{"to": "3 C", "stretching_constant_eV_per_Å2": 11.1}, {"to": "1 C", "distance_Å": 1.96, "stretching_constant_eV_per_Å2": 5.9}], "C's_neighbours_in_the_pure_crystal": [{"to": "4 C", "distance_Å": 1.54, "stretching_constant_eV_per_Å2": 13.8}], "principal_stiffnesses_against_moving_that_atom_alone_eV_per_Å2": {"Br": [30.1, 39.2, 39.2], "C in the pure crystal": [46.2, 46.2, 46.2]}}, "HSE06": {"mean_conductivity_at_300_K_without_free_carriers_W_per_m_K": {"pure": 2510, "1e17 per cm³": 2470, "1e18 per cm³": 2210, "1e19 per cm³": 1330, "1e20 per cm³": 422, "1e21 per cm³": 116}, "defects_per_cm3_that_lower_it_by": {"a tenth": 7.7e+17, "half": 1.2e+19}, "with_1e20_defects_per_cm3": {"fall_at_300_K_percent": 83, "added_thermal_resistivity_at_300_K_m_K_per_kW": 2.0, "conductivity_at_300_K_with_part_of_the_scattering_W_per_m_K": {"the change of mass alone": 602, "the change of the bonds alone": 548}, "other_conductivities_W_per_m_K": {"at 200 K": {"pure": 5440, "with_defects": 636}, "at 400 K": {"pure": 1700, "with_defects": 388}, "at 600 K": {"pure": 1060, "with_defects": 364}, "with boundaries that limit free paths to 20 nm, at 300 K": {"pure": 79.3, "with_defects": 59.5}, "with boundaries that limit free paths to 100 nm, at 300 K": {"pure": 323, "with_defects": 142}, "with boundaries that limit free paths to 1000 nm, at 300 K": {"pure": 1300, "with_defects": 234}}, "below_which_half_of_the_heat_is_carried_by_relaxation_times_at_300_K": {"frequency_THz": {"pure": 14}, "free_path_nm": {"pure": 580}}, "mean_scattering_rates_of_phonons_at_300_K_per_ns": {"4 THz": {"by_the_defects": 4.7, "by_their_mass_alone": 1.8, "by_their_bonds_alone": 1.9, "in_the_pure_crystal": 3.3}, "6 THz": {"by_the_defects": 78, "by_their_mass_alone": 17, "by_their_bonds_alone": 13, "in_the_pure_crystal": 6.9}, "8 THz": {"by_the_defects": 870, "by_their_mass_alone": 190, "by_their_bonds_alone": 65, "in_the_pure_crystal": 11}, "12 THz": {"by_the_defects": 170, "by_their_mass_alone": 210, "by_their_bonds_alone": 270, "in_the_pure_crystal": 17}, "16 THz": {"by_the_defects": 160, "by_their_mass_alone": 73, "by_their_bonds_alone": 130, "in_the_pure_crystal": 19}, "24 THz": {"by_the_defects": 140, "by_their_mass_alone": 75, "by_their_bonds_alone": 120, "in_the_pure_crystal": 38}}}, "lowest_resonance": {"frequency_THz": 7.6}, "the_guest's_neighbours": [{"to": "3 C", "distance_Å": 1.82, "stretching_constant_eV_per_Å2": 14.1}, {"to": "1 C", "distance_Å": 1.94, "stretching_constant_eV_per_Å2": 6.7}], "C's_neighbours_in_the_pure_crystal": [{"to": "4 C", "distance_Å": 1.53, "stretching_constant_eV_per_Å2": 15.6}], "principal_stiffnesses_against_moving_that_atom_alone_eV_per_Å2": {"Br": [32.3, 42.5, 42.5], "C in the pure crystal": [48.9, 48.9, 48.9]}}, "PBEsol": {"mean_conductivity_at_300_K_without_free_carriers_W_per_m_K": {"pure": 2220, "1e17 per cm³": 2190, "1e18 per cm³": 2000, "1e19 per cm³": 1280, "1e20 per cm³": 415, "1e21 per cm³": 112}, "defects_per_cm3_that_lower_it_by": {"a tenth": 9.9e+17, "half": 1.5e+19}, "with_1e20_defects_per_cm3": {"fall_at_300_K_percent": 81, "added_thermal_resistivity_at_300_K_m_K_per_kW": 2.0, "conductivity_at_300_K_with_part_of_the_scattering_W_per_m_K": {"the change of mass alone": 557, "the change of the bonds alone": 535}, "other_conductivities_W_per_m_K": {"at 200 K": {"pure": 4770, "with_defects": 615}, "at 400 K": {"pure": 1510, "with_defects": 383}, "at 600 K": {"pure": 934, "with_defects": 352}, "with boundaries that limit free paths to 20 nm, at 300 K": {"pure": 79.5, "with_defects": 60.8}, "with boundaries that limit free paths to 100 nm, at 300 K": {"pure": 319, "with_defects": 149}, "with boundaries that limit free paths to 1000 nm, at 300 K": {"pure": 1210, "with_defects": 247}}, "below_which_half_of_the_heat_is_carried_by_relaxation_times_at_300_K": {"frequency_THz": {"pure": 14}, "free_path_nm": {"pure": 490}}, "mean_scattering_rates_of_phonons_at_300_K_per_ns": {"4 THz": {"by_the_defects": 5.2, "by_their_mass_alone": 2.1, "by_their_bonds_alone": 1.6, "in_the_pure_crystal": 4.1}, "6 THz": {"by_the_defects": 160, "by_their_mass_alone": 21, "by_their_bonds_alone": 11, "in_the_pure_crystal": 8.2}, "8 THz": {"by_the_defects": 410, "by_their_mass_alone": 260, "by_their_bonds_alone": 54, "in_the_pure_crystal": 13}, "12 THz": {"by_the_defects": 120, "by_their_mass_alone": 170, "by_their_bonds_alone": 240, "in_the_pure_crystal": 19}, "16 THz": {"by_the_defects": 140, "by_their_mass_alone": 68, "by_their_bonds_alone": 150, "in_the_pure_crystal": 22}, "24 THz": {"by_the_defects": 130, "by_their_mass_alone": 79, "by_their_bonds_alone": 98, "in_the_pure_crystal": 42}}}, "lowest_resonance": {"frequency_THz": 6.9}, "the_guest's_neighbours": [{"to": "3 C"}, {"to": "1 C", "distance_Å": 1.93, "stretching_constant_eV_per_Å2": 6.0}], "C's_neighbours_in_the_pure_crystal": [{"to": "4 C", "distance_Å": 1.54, "stretching_constant_eV_per_Å2": 14.2}], "principal_stiffnesses_against_moving_that_atom_alone_eV_per_Å2": {"Br": [25.2, 35.5, 35.5], "C in the pure crystal": [45.1, 45.1, 45.1]}}}, "structure": {"host": {"cell_in_Å": {"r²SCAN": {"a": 3.561}, "HSE06": {"a": 3.543}, "PBEsol": {"a": 3.555}}, "sites_in_r²SCAN": [["C", "8a", 0.125, 0.125, 0.125]], "origin_choice": 2, "starting_structure": "a measured one from the Crystallography Open Database"}, "the_guest's_place_in_r²SCAN_as_fractions_of_the_cell": [0.079, 0.078, 0.171], "nearby_atoms_in_r²SCAN_in_Å_from_the_guest_with_x_along_a_and_y_in_the_plane_of_a_and_b": [["Br", 0.0, 0.0, 0.0], ["C", 1.34, -0.9, 0.91], ["C", -0.9, 1.34, 0.9], ["C", -0.91, -0.9, -1.34], ["C", 1.13, 1.13, -1.13], ["C", -1.66, -1.66, -0.22], ["C", -1.66, 0.22, 1.66], ["C", 0.22, -1.66, 1.66], ["C", 0.15, 2.03, 1.67], ["C", 0.15, -1.67, -2.02], ["C", -1.67, 0.15, -2.03], ["C", -1.67, 2.03, -0.15], ["C", 2.02, -1.67, -0.15], ["C", 2.03, 0.15, 1.67], ["C", -0.71, -0.7, 2.51], ["C", -0.71, -2.5, 0.71], ["C", -2.51, -0.7, 0.71]]}, "notes": {"on all the methods": ["These values are for this defect alone, spread at random, with no clusters or precipitates. The higher concentrations may be far more than the crystal can dissolve.", "A charged defect comes with free carriers or with other defects that balance its charge, and their own scattering is left out, as is any heat that carriers conduct. For a shallow dopant, the free carriers can scatter more than the dopant does.", "Spin–orbit coupling is left out.", "In r²SCAN, the added resistivity at 1e20 per cm³ changes by 1.3% without the finest mesh of wavevectors, by relaxation times, and by 0.16% if the second neighbours' own force constants come from the strain alone.", "In the small supercell, one k-point leaves a force of up to 0.62 eV/Å in r²SCAN on the structure that was relaxed with several. So the defect feels its periodic images strongly there, and the other methods' differences from r²SCAN are less sure.", "The pure crystal's own force constants and scattering rates were calculated once beforehand, in 65 core-hours, which the runs below leave out.", "VASP prints its BRMIX warning once in a charged cell's first, rough run, since that starts from neutral atoms' density. That one is harmless."], "on HSE06": ["Force constants that should be equal differ from their mean by up to 2.02 eV/Å², or 4.1% of a host atom's stiffness, so they are rough."], "on PBEsol": ["Force constants that should be equal differ from their mean by up to 1.83 eV/Å², or 4.1% of a host atom's stiffness, so they are rough."]}, "run_times": ["r²SCAN relaxation in VASP (64 atoms): 213 s on 32 vCPUs (AMD EPYC).", "r²SCAN relaxation in VASP, 2 runs (64 to 216 atoms): 40 to 470 s each on 16 vCPUs (AMD EPYC).", "r²SCAN force constants in VASP, 5 runs (64 to 216 atoms): 425 to 1,943 s each on 16 vCPUs (AMD EPYC, Intel Xeon).", "the change in the force constants, and the supercell's stability, 7 runs: 1 to 3 s each on 4 vCPUs (AMD EPYC).", "the T-matrix, and the Boltzmann equation in phono3py, 3 runs: 278 to 389 s each on 16 vCPUs (AMD EPYC, Intel Xeon).", "the scattering's phase shifts, for any resonances, 3 runs: 94 to 107 s each on 16 vCPUs (AMD EPYC).", "HSE06 relaxation in VASP (64 atoms): 310 s on 16 vCPUs (AMD EPYC).", "HSE06 force constants in VASP, 2 runs (64 atoms): 854 to 1,383 s each on 16 vCPUs (Intel Xeon).", "PBEsol relaxation in VASP (64 atoms): 45 s on 16 vCPUs (Intel Xeon).", "PBEsol force constants in VASP, 2 runs (64 atoms): 190 to 283 s each on 16 vCPUs (AMD EPYC, Intel Xeon)."]}